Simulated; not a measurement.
{"formula": "AgCuRuF6", "space_group": "P4_2nm", "property": "magnetic ground state among collinear orders", "method": {"name": "r²SCAN", "program": "dft", "known_error": "On insulators without a U in our tests, it told rightly whether a magnet has a net moment or is an antiferromagnet in 124 of 135, missed measured ordered moments by 0.4 μB on average, and gave an order to 9 of 22 that really have none. Its competing phases and elements may have used any of our builds. Put on one zero, their energies agreed within 0.13 meV per atom in nine of ten, but about one magnetic run in fifty ended in another state."}, "notes": ["The moments are spins alone, and a site's is that within a sphere whose radius is about 0.4 of its atom's shortest bond. That holds only a third to three quarters of a 4d or 5d ion's spin.", "A label such as F3 counts that element's sites, in the structure's order."], "caution": "Some of these results are doubtful; see the notes after them.", "values": {"magnetic_order": "antiferromagnetic", "kind_of_order_is_decided_in_this_method": false, "net_moment_μB_per_formula_unit": 0.0, "site_moments_μB": {"Cu": [0.38, -0.38], "Ru": [0.93, -0.93], "F3": [0.09, -0.09]}, "list_of_orders": [{"order": "parallel spins", "energy_meV_per_magnetic_atom": 0}, {"order": "spins opposed in none of the Cu–Ru pairs at 3.44 Å, half at 3.82 Å and all of the Cu–Cu pairs at 4.92 Å", "energy_meV_per_magnetic_atom": 12.1}, {"order": "spins opposed in all of the Cu–Ru pairs at 3.44 Å, none at 3.82 Å and none of the Cu–Cu pairs at 4.92 Å", "energy_meV_per_magnetic_atom": 23}, {"order": "the ground state's order (spins opposed in all of the Cu–Ru pairs at 3.44 Å, half at 3.82 Å and all of the Cu–Cu pairs at 4.92 Å)", "energy_meV_per_magnetic_atom": 36}, {"order": "spins opposed in none of the Cu–Ru pairs at 3.44 Å, all at 3.82 Å and none of the Cu–Cu pairs at 4.92 Å", "energy_meV_per_magnetic_atom": 43}, {"order": "Cu opposed to Ru (spins opposed in all of the Cu–Ru pairs at 3.44 Å, all at 3.82 Å and none of the Cu–Cu pairs at 4.92 Å)", "energy_meV_per_magnetic_atom": 105}]}, "structure": {"cell": {"a": 4.929, "c": 10.079}, "sites": [["Ag", "2a", 0, 0, 0], ["Cu", "2a", 0, 0, 0.3296], ["Ru", "2a", 0, 0, 0.6713], ["F", "4c", 0.1754, 0.1754, 0.518], ["F", "4c", 0.2098, 0.2098, 0.8115], ["F", "4c", 0.2239, 0.2239, 0.1788]], "relaxed_in": "r²SCAN", "starting_structure": "a calculated one from the Alexandria database"}, "ground_state": {"method": "r²SCAN", "program": "dft", "energy_above_hull_meV_per_atom": 77}, "notes_on_the_results": {"notes": ["By their coarse meshes of k-points, the list's energies can be several meV off.", "The magnetic order is undecided, since the lowest states are too close to rank with confidence. One of them has a net moment of 2.0 μB per formula unit, and the values are for another. Spins are opposed in all of the Ru–Ru pairs at 4.93 Å and in half at 6.13 Å. The spins form (111) layers 1.6 Å apart, two up and two down. The pairs that F bridges at over 140° are Cu–F–Ru at 3.83 Å (141°), all opposed.", "This is the lowest state found from 14 collinear starts. The list's distances and energies, per Ru, are from rougher runs with fewer k-points, on the structure relaxed from parallel spins. With the two compared states relaxed and with the full k-points, this state lies 3.4 meV per Ru below parallel spins. The list leaves out further states, from +23 up.", "This order ends lower than in the list, after a relaxation that shifts atoms by up to 0.06 Å.", "Without a U, the gap in r²SCAN of a compound with moments on an open d shell can be several times too narrow.", "The ground state leaves out spin–orbit coupling, which is strong on Ru, and can change or remove the moments, and with them the order and any gap."]}}